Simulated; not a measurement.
{"film": "Mo", "face": "Mo(110)", "precursor": "Mo(PhEt)2", "co_reactants": ["HI", "H2"], "abbreviations": {"PhEt": "ethylbenzene, C8H10"}, "about": "A calculated cycle of thermal atomic layer deposition (ALD), in growth on one face of the film itself, so it says nothing of nucleation on another material. Its values are calculated, and use a measurement only where they say so. The precursor and the process may never have been tried, and volatility wasn't calculated. * marks an adsorbed species, (g) a gas and (s) a solid. Formulas show which atoms are joined, and no multiple bonds.", "caveat": "In rev-vdW-DF2's tests of this slab with Cl, CO and an adatom, a finer k-mesh than the energies' moved an energy of adsorption by up to 0.03 eV (1.5%), a wider cell (where the site was the same) by 0.02 eV (0.8%), and more held layers by 0.02 eV (0.9%), where the percentages are of those energies' mean size. ", "series": ["Thermal ALD on Mo(110) with HI and then H2, in which the metal's precursor changes", "Thermal ALD on Mo(110) from Mo(PhEt)2, in which the co-reactant changes", "Thermal ALD from Mo(PhEt)2 and HI and then H2, in which the film or its face changes"], "conditions": "Mo(PhEt)2 at 10 Pa for 2 s, then HI at 100 Pa for 10 s, then H2 at 100 Pa for 10 s, each followed by 5 s in vacuum.", "method": {"slab": "The slab was cut from the crystal at rev-vdW-DF2's lattice (a = 3.149 Å), and is 6.7 Å thick, with its lowest 50% of atoms held.", "dft": "Plane-wave PAW DFT in our DFT code. Each adsorbed fragment and each step was calculated alone on a slab about 11 to 14 Å wide. Learned potentials proposed poses and paths, and rev-vdW-DF2 gave the structures and the adsorbates' harmonic vibrations. r²SCAN+rVV10, optB88-vdW and RPBE are single points on those. optB88-vdW is close kin to rev-vdW-DF2, so their agreement shows little. RPBE has no dispersion, and can leave a molecule unbound on those structures, which acts as a false barrier to its landing, so its kinetics means little for bulky precursors.", "network": "The steps were listed by rule: the loss of each ligand, the scissions of small fragments, chosen transfers of H and of ligands, and the ways to volatile products. A step outside that list may be faster. A metal complex or silane that any of our cycles doses is taken only in the pose in which it lands, even where a step makes it on the face. Some have a form that is lower by 0.2 to about 2 eV, so such a step can be far too slow. A larger ligand breaks down only by the one or two routes that a rough search with the learned potential PET-MAD found easiest, and takes H in one order. That choice matters: for one Ru precursor, adding other cycles' carbon fragments cut the growth 7 to 600 times, and the precursor's own deposition thousands of times.", "rates": "Harmonic transition-state theory, on the adsorbates' own modes less a saddle's lowest, with those under 50 cm⁻¹ raised to that, and ideal gases with their full entropy. There's no tunnelling, and equivalent paths count once. Diffusion and a molecule's landing in its adsorbed state are assumed to have no barrier. An atom joins or leaves a solid, with no barrier, as a bare adatom. On a flat face a lone one usually lies well above the solid, so the last ligand may leave more easily at a real step or island. A metal atom can also do so with one of the face's O, as at a kink, and in a further run with one halogen. Either can give etching, which may or may not be real. Where DFT's layers of a compound film's own elements, or of Al or Zn, gather into islands, atoms also pass straight between those and the solids, which can speed etching as well as growth, though a step's values are a lone adatom's. Other atoms first have to leave theirs.", "simulation": "Our own mean-field rate equations, with 15 sites a nm² and nothing fitted to measurements, ran from the clean face for up to 100 cycles. Residues can go on building up for thousands, so even a growth that isn't marked as still changing may later fall, or stop. By-products never return, one with a metal, Si or B but no C or H leaves no faster than its vapour pressure in that functional allows (where it isn't also a reactant, and the calculated solids and 100 Pa of O2 can make it up; RPBE's is often many powers of ten above the others', and can give false etching), and the face keeps its structure. In a cycle, residues stay on top and block the face, and a solid that their chemical potentials favour is only noted. The precursor was also run by itself, on the steps that all its cycles on this face share, and once more with its metal's carbides, nitrides, oxides and phosphides free to grow and one atomic layer of the film within reach. Any carbon of its own can also become graphite, with no barrier, in a third such run, and in no other. In those three its own O, and its N except on a nitride, are crowded as its other fragments are. No other solid has a surface of its own, so the model can miss the growth of an oxide that ends a real window. The cycles ended sooner only where they repeated exactly, or were very slow to integrate. Any others are marked as still changing if their deposit varied by over 5% plus 0.005 atoms a nm² in the last 30, unless they swing. A swing's mean can depend on the time steps. Bare foreign adatoms that are under 1e-20 a site name no solid, unless the face also holds islands of them, or bare carbon chains.", "crowding": "A fragment's binding weakens as in DFT's layers of it, or of one with the same two or more atoms other than H, and steeply beyond the densest, which a small cell can make too sharp for a large ligand. Any other, and NH3, is raised by the layer's spreading pressure times its van der Waals footprint, and if it's volatile by at most its binding. Any attraction in DFT's layers is left out, unless single atoms gather into islands. A gas with a calculated vapour pressure counts as volatile above 1e-4 Pa, a sharp switch that can itself start or stop the growth. Only this cycle's own layers lend their curves, so another cycle on this face may crowd the same fragment differently. A molecule that may lie on top of the layer takes almost no room, so one that evaporates slowly can pile up past a layer. A metal complex's saddle is raised as its reactants are, and any other by the mean of its two sides. There are no hydrogen bonds between unlike species, so NH3 and H2O are hindered too much. In 5678 of our rev-vdW-DF2 calculations of a fragment or a saddle in a layer of another, made after this rule was chosen, the mean rise was 0.52 eV, and 0.80 eV by this rule, whose mean error was 0.50 eV (77% of the rises' mean size). 40% of those layers were of O, CO, Cl or F, and 75% on pure metals. A full layer can jam, since a step's products need their whole size in it, which can give a false lack of growth. Growth can be very sensitive to those sizes: making one residue 7% smaller cut one cycle's a hundredfold, and giving fragments that differ only in H their own sizes, in place of one, moved some onsets by over 200 K, in several functionals alike. The model also assumes that H crowds only H, that bare metal atoms crowd only each other, that a co-reactant's own O, N, halogen, Si, B, Al or Zn species crowd only each other (but for O beside a halide or oxide precursor), and that all the rest crowd each other. In DFT's layers those groups do crowd each other. The assumption stands in for a real layer's defects and for reactions on top of it, so the groups' amounts can add up to more than a real face holds. One further run has a single group. Where a layer was calculated in two cells, and its lone fragment binds more strongly in the wider one than in the narrower, that gain is left out, as is any smaller repulsion."}, "checks_against_measurements": ["This model missed our pass mark against published processes (70% of each outcome right, and temperatures within 50 K, better than guessing their median and 75% in order). So did an earlier version, whose cases guided its changes. It ran at its own doses, on flat faces, and is fitted to no case, but wasn't built blind to any. Growth counted, self-limited or not, at any temperature that the paper tried, unless one foreign solid stayed favoured. The figures are rev-vdW-DF2's. Its new cases are too few for a pass. Of 6 processes that grew the metal, it grew it in 3, but all of those are just old cases with one more dose. In 6 that grew an oxide or a nitride, it grew no metal, but nothing else either. For 7 precursors, its temperatures of decomposition were a mean 219 K from the published ones (42% of the absolute temperature; +162 K with its sign), or 120 K (23%; +40 K) if their carbon can become graphite, against 85 K for guessing their median. Many of the published ones are only upper bounds, and one is disputed. On the old cases, which are no test of the changes, it grew the metal in 19 of the 24 that did (RPBE in 4, and rev-vdW-DF2 in 2 if every adsorbate crowds every other), and wrongly in 3 of the 11 that didn't. It was off by 78 K (16%; +58 K) in 18 lowest reported temperatures of growth, against 47 K for guessing, and by 267 K (50%; +255 K) in 8 of decomposition, or 126 K (24%; +37 K) with graphite, against 86 K. Temperatures outside 50 to 650 °C count as those ends, and without graphite 9 of the 15 precursors didn't decompose below 650 °C. Most of the processes that grew the metal burn the ligands of Ru, Rh or Ir, and none confirms the model's growth from a chloride, or of a silicide or an aluminide.", "Against the tabulated enthalpies of 26 whole reactions of 12 precursors (halides, carbonyls and RuO₄), for each molecule of precursor, the mean absolute error was 1.57 eV (47% of the mean size) in rev-vdW-DF2, 1.59 (47%) in r²SCAN+rVV10, 1.94 (57%) in optB88-vdW and 1.76 (52%) in RPBE. Every one was too far uphill in every method, so the methods' spread doesn't show this error. VASP repeated three of them in all but RPBE, and was a further 0.05 to 0.36 eV uphill (2% to 13% of the error). In rev-vdW-DF2, 93 differences between them of over 0.3 eV (5.1 on average) were 15% off, and 95% had the right sign. So rev-vdW-DF2 missed our pass mark (0.5 eV and 15%). For 3 that burn two precursors' ligands, the mean absolute error was 5.53 eV (8.9% of the mean size) in rev-vdW-DF2, 4.46 (7.1%) in r²SCAN+rVV10, 5.67 (9.1%) in optB88-vdW and 4.88 (7.8%) in RPBE. So rev-vdW-DF2 missed our pass mark (the same).", "Against 15 barriers of small molecules on Ru, Rh, Ir and NiAl, derived from measurements (three are those of functionals that match molecular beams, one of them RPBE), the mean absolute error was 0.41 eV (46% of the mean size) in rev-vdW-DF2, 0.50 (55%) in r²SCAN+rVV10, 0.35 (39%) in optB88-vdW and 0.16 (18%) in RPBE. On average rev-vdW-DF2 put the 7 from the gas 0.56 eV (77%) too low, the 5 splittings on the surface 0.29 eV (31%) too low and the 3 recombinations 0.28 eV (22%) too high. In rev-vdW-DF2, 29 differences between them of over 0.2 eV (0.87 on average) were 58% off, and 86% had the right sign. So rev-vdW-DF2 missed our pass mark (0.2 eV and 25%, with differences under 50% off and 85% right in sign). RPBE met it. Trends between faces are barely tested. No measured case had a halogen, a precursor or a large ligand, or was on Mo or a silicide.", "Against 9 binding energies of H, O and small molecules on Ru, Rh and Ir, derived from measurements, the mean absolute error was 0.33 eV (29% of the mean size) in rev-vdW-DF2, 0.49 (43%) in r²SCAN+rVV10, 0.33 (29%) in optB88-vdW and 0.29 (25%) in RPBE. In rev-vdW-DF2, all of them were too strong. RPBE's error is mostly that of NH₃ and two alkanes, which it binds too weakly or not at all. In rev-vdW-DF2, 7 differences between them of over 0.2 eV (0.61 on average) were 25% off, and 100% had the right sign. So rev-vdW-DF2 missed our pass mark (0.2 eV and 25%, with differences under 50% off and 85% right in sign). Trends between faces are barely tested. No measured case had a halogen, a precursor or a large ligand, or was on Mo or a compound."], "this_network": {"fragments": 60, "steps": {"with a saddle": 66, "with no saddle on their lowest proposed path": 1, "with an estimated top": 3, "dropped, since a fragment of theirs falls apart by itself": 2}, "layers": 8}, "how_steps_are_given": "Each functional's list is the reaction energy and the barrier (electronic, in eV), and log10 of the rate constant per second at 200, 300 and 400 °C. All are for the bare face, and count from reactants that lie apart, so crowding changes them. A rate is the constant times each reactant's coverage, and a landing's is for one site at its dose's pressure. The bonds and the prefactor are rev-vdW-DF2's, and the prefactor goes with the electronic barrier at 300 °C. The lists of fastest steps rank only scissions, chosen transfers and desorption, and not additions or most other reverse steps, which may be faster.", "cycle": {"simulation": "rev-vdW-DF2's at 625 °C", "outcome": "self-limited growth, with solid MoC favoured", "its last cycle's balance for each Mo atom, to two figures, without traces but with side reactions, which an endless supply of gas can make huge": "Mo(PhEt)2(g) + 10000 HI(g) → Mo(s) + 0.3 PhEt(g) + 1.5 cyclo[C(CHCH2)CHCHCHCHCH](g) + 0.07 C2H4(g) + 0.76 C2H2(g) + 5100 H2(g) + 4000 I2(g) + 2000 I(g)", "doubt": "For its gases to leave at 625 °C, the model's crowding has to weaken their binding: I2's by at least 2.3 eV and I's by at least 1.1 eV. On a real face they may stay, or react in another way.", "route": "One closed route along that cycle's net flows, for one unit of Mo. Others run beside it, so its net reaction needn't be the balance. On balance this route takes up no HI and H2.", "net": {"reaction": "Mo(PhEt)2(g) → Mo(s) + 2 cyclo[C(CHCH2)CHCHCHCHCH](g) + 2 H2(g)", "electronic energy, and free energy at 200, 300 and 400 °C with each gas at 1 bar, in eV": {"rev-vdW-DF2": [1.46, -1.24, -1.72, -2.19], "r²SCAN+rVV10": [1.77, -0.93, -1.41, -1.88], "optB88-vdW": [1.3, -1.4, -1.87, -2.35], "RPBE": [0.83, -1.88, -2.35, -2.82]}, "by_other_methods": {"about": "Enthalpy at 298 K, partly from measurement. The gases and the solid's free atoms are in each method, in Gaussians, with rev-vdW-DF2's vibrations. The atoms condense by their elements' measured enthalpies of sublimation (CRC Handbook, 2000), and a compound forms from its elements in rev-vdW-DF2. It has no spin–orbit coupling, whose lowering of a heavy atom would put deposition further downhill. No rate or simulation uses it. Against the tabulated enthalpies of 12 reductions of gaseous halides and oxides by H₂, the mean absolute error was 0.46 eV (20% of the mean size) in ωB97M-V, 0.55 (23%) in ωB97M(2) and 0.35 (15%) in CCSD(T). So ωB97M-V missed our pass mark (0.5 eV and 15%). On the 26 reactions by which the slabs' methods were checked, the mean absolute error was 0.72 eV (21% of the mean size) in ωB97M-V, 0.85 (25%) in ωB97M(2) and 0.32 (9.4%) in CCSD(T). On the 3 that burn ligands, the mean absolute error was 1.68 eV (2.7% of the mean size) in ωB97M-V, 1.68 (2.7%) in ωB97M(2) and 0.32 (2.1%) in CCSD(T) (on the 1 that gave a value). No scored case had Rh or Ir.", "enthalpy_at_25_°C_eV": {"ωB97M-V": 0.65, "ωB97M(2)": 1.57}}}, "doses": [{"dose": "Mo(PhEt)2", "sum": "Mo(PhEt)2(g) → Mo(s) + 2 cyclo[C(CHCH2)CHCHCHCHCH](g) + 2 H2(g)", "steps": [{"step": "Mo(PhEt)2(g) → Mo(PhEt)2*", "rev-vdW-DF2": [-2.2, 0.0, 3.7, 3.6, 3.6], "r²SCAN+rVV10": [-2.51, 0.0, 3.7, 3.6, 3.6], "optB88-vdW": [-2.11, 0.0, 3.7, 3.6, 3.6], "RPBE": [0.21, 0.21, -3.6, -3.2, -2.9]}, {"step": "Mo(PhEt)2* → Mo(cyclo[C(CHCH3)CHCHCHCHCH])(PhEt)* + H*", "rev-vdW-DF2": [-3.53, 0.38, 10.5, 11.1, 11.5], "r²SCAN+rVV10": [-3.86, 0.4, 10.4, 10.9, 11.4], "optB88-vdW": [-3.21, 0.44, 9.9, 10.5, 11.0], "RPBE": [-2.18, 0.46, 9.7, 10.4, 10.9], "bonds_at_the_saddle": "C–H 1.47 Å", "log10_prefactor": 14.4}, {"step": "Mo(cyclo[C(CHCH3)CHCHCHCHCH])(PhEt)* → Mo(PhEt)* + cyclo[C(CHCH3)CHCHCHCHCH]*", "rev-vdW-DF2": [-0.51, 0.75, 4.5, 6.1, 7.2], "r²SCAN+rVV10": [-0.55, 0.85, 3.5, 5.2, 6.5], "optB88-vdW": [-0.59, 0.53, 6.9, 8.1, 8.9], "RPBE": [-0.69, 0.08, 11.6, 12.0, 12.2], "bonds_at_the_saddle": "Mo–C 2.95 Å", "log10_prefactor": 12.7}, {"step": "Mo(PhEt)* → Mo(cyclo[C(CHCH3)CHCHCHCHCH])* + H*", "rev-vdW-DF2": [-0.53, 0.46, 9.0, 9.6, 10.1], "r²SCAN+rVV10": [-0.67, 0.41, 9.6, 10.1, 10.5], "optB88-vdW": [-0.4, 0.55, 8.1, 8.9, 9.4], "RPBE": [-0.12, 0.72, 6.2, 7.3, 8.1], "bonds_at_the_saddle": "C–H 1.44 Å", "log10_prefactor": 13.7}, {"step": "Mo(cyclo[C(CHCH3)CHCHCHCHCH])* → Mo* + cyclo[C(CHCH3)CHCHCHCHCH]*", "rev-vdW-DF2": [-0.16, 0.58, 7.0, 8.1, 8.9], "r²SCAN+rVV10": [-0.16, 0.63, 6.5, 7.7, 8.5], "optB88-vdW": [-0.22, 0.49, 8.0, 8.9, 9.6], "RPBE": [-0.3, 0.49, 8.0, 8.9, 9.6], "bonds_at_the_saddle": "Mo–C 2.98 Å", "log10_prefactor": 13.2}, {"step": "cyclo[C(CHCH3)CHCHCHCHCH]* → cyclo[C(CHCH2)CHCHCHCHCH]* + H*", "times": "2", "rev-vdW-DF2": [-0.69, 0.33, 10.6, 11.0, 11.3], "r²SCAN+rVV10": [-0.75, 0.36, 10.3, 10.8, 11.1], "optB88-vdW": [-0.66, 0.39, 9.9, 10.5, 10.8], "RPBE": [-0.6, 0.41, 9.8, 10.3, 10.7], "bonds_at_the_saddle": "C–H 1.52 Å", "log10_prefactor": 13.9}, {"step": "cyclo[C(CHCH2)CHCHCHCHCH]* → cyclo[C(CHCH2)CHCHCHCHCH](g)", "times": "2", "rev-vdW-DF2": [4.04, 4.04, -23.9, -16.2, -10.9], "r²SCAN+rVV10": [4.48, 4.48, -28.6, -20.2, -14.3], "optB88-vdW": [3.74, 3.74, -20.8, -13.7, -8.7], "RPBE": [1.88, 1.88, -0.9, 2.7, 5.2], "log10_prefactor": 19.3}, {"step": "2 H* → H2*, with no saddle by assumption", "times": "2", "note": "Many starts of H2* fell apart as they relaxed on the learned potential PET-MAD, so the simulation lets it split and rejoin with no saddle, beside any path that has one. DFT didn't test that.", "reaction_energy_eV": {"rev-vdW-DF2": 1.01, "r²SCAN+rVV10": 1.13, "optB88-vdW": 0.99, "RPBE": 0.95}}, {"step": "H2* → H2(g)", "times": "2", "rev-vdW-DF2": [0.4, 0.4, 10.5, 11.1, 11.6], "r²SCAN+rVV10": [0.49, 0.49, 9.5, 10.3, 10.9], "optB88-vdW": [0.35, 0.35, 11.0, 11.6, 11.9], "RPBE": [0.21, 0.21, 12.6, 12.8, 13.0], "log10_prefactor": 14.7}, {"step": "Mo* → Mo(s)", "reaction_energy_eV": {"rev-vdW-DF2": -1.12, "r²SCAN+rVV10": -1.18, "optB88-vdW": -1.03, "RPBE": -0.99}}]}]}, "competing_reactions": {"fastest_steps_of_each_reactant_and_ligand": {"Mo(PhEt)2*": [{"step": "Mo(PhEt)2* → Mo(cyclo[C(CHCH3)CHCHCHCHCH])(PhEt)* + H*", "values": "as above"}, {"step": "Mo(PhEt)2* → Mo(PhEt)* + PhEt*", "note": "Its top isn't a converged saddle, but is held where a learned potential's was.", "rev-vdW-DF2": [-3.34, 1.6, 3.4, 4.7], "r²SCAN+rVV10": [-3.56, 1.04, 2.1, 3.8, 5.1], "optB88-vdW": [-3.21, 1.09, 1.4, 3.3, 4.6], "RPBE": [-2.56, 1.12, 1.1, 3.1, 4.4], "log10_prefactor": 12.9}, {"step": "Mo(PhEt)2* → Mo(PhEt)2(g)", "rev-vdW-DF2": [2.2, 2.2, -5.5, -1.3, 1.5], "r²SCAN+rVV10": [2.51, 2.51, -8.9, -4.1, -0.8], "optB88-vdW": [2.11, 2.11, -4.5, -0.5, 2.2], "RPBE": [-0.21, 0.0, 13.0, 13.1, 13.1], "log10_prefactor": 18.0}], "HI*": [{"step": "HI* → H* + I*", "rev-vdW-DF2": [-2.44, 0.02, 12.4, 12.4, 12.4], "r²SCAN+rVV10": [-2.66, 0.01, 12.4, 12.4, 12.4], "optB88-vdW": [-2.44, 0.03, 12.3, 12.3, 12.3], "RPBE": [-2.37, 0.04, 12.1, 12.1, 12.2], "bonds_at_the_saddle": "I–H 1.74 Å", "log10_prefactor": 12.5}, {"step": "HI* → HI(g)", "rev-vdW-DF2": [0.91, 0.91, 5.8, 7.4, 8.5], "r²SCAN+rVV10": [1.01, 1.01, 4.8, 6.6, 7.8], "optB88-vdW": [0.89, 0.89, 6.1, 7.6, 8.7], "RPBE": [0.32, 0.32, 12.2, 12.6, 12.9], "log10_prefactor": 15.4}], "H2*": [{"step": "H2* → 2 H*", "rev-vdW-DF2": [-1.01, 0.07, 12.9, 12.9, 13.0], "r²SCAN+rVV10": [-1.13, 0.05, 13.0, 13.1, 13.1], "optB88-vdW": [-0.99, 0.09, 12.7, 12.8, 12.8], "RPBE": [-0.95, 0.07, 12.9, 12.9, 12.9], "bonds_at_the_saddle": "H–H 1.02 Å", "log10_prefactor": 13.5}, {"step": "H2* → H2(g)", "values": "as above"}], "PhEt*": [{"step": "PhEt* → cyclo[C(CHCH3)CHCHCHCHCH]* + H*", "rev-vdW-DF2": [-0.7, 0.19, 11.7, 11.8, 12.0], "r²SCAN+rVV10": [-0.85, 0.17, 11.9, 12.0, 12.1], "optB88-vdW": [-0.59, 0.24, 11.2, 11.4, 11.6], "RPBE": [-0.3, 0.37, 9.7, 10.3, 10.6], "bonds_at_the_saddle": "C–H 1.47 Å", "log10_prefactor": 13.5}, {"step": "PhEt* → PhEt(g)", "rev-vdW-DF2": [2.65, 2.65, -10.4, -5.4, -2.0], "r²SCAN+rVV10": [2.95, 2.95, -13.6, -8.0, -4.2], "optB88-vdW": [2.48, 2.48, -8.6, -3.9, -0.7], "RPBE": [0.8, 0.8, 9.3, 10.8, 11.9], "log10_prefactor": 17.9}]}, "the_precursor_alone": {"about": "One dose and purge of the precursor on the clean face at 400 °C, in rev-vdW-DF2's simulation.", "gases_given_off_less_taken_up_per_nm2": {"H2(g)": 9.1, "Mo(PhEt)2(g)": -0.94, "cyclo[C(CCH)CHCHCHCHCH](g)": 0.095}, "left_on_each_nm2": {"C2*": 6.7, "C*": 0.86}, "one_of_its_routes": "Mo(PhEt)2(g) → Mo(s) + 10 H2(g) + 8 C2*", "steps": [{"step": "Mo(PhEt)2(g) → Mo(PhEt)2*", "values": "as above"}, {"step": "Mo(PhEt)2* → Mo(cyclo[C(CHCH3)CHCHCHCHCH])(PhEt)* + H*", "values": "as above"}, {"step": "Mo(cyclo[C(CHCH3)CHCHCHCHCH])(PhEt)* → Mo(PhEt)* + cyclo[C(CHCH3)CHCHCHCHCH]*", "values": "as above"}, {"step": "Mo(PhEt)* → Mo(cyclo[C(CHCH3)CHCHCHCHCH])* + H*", "values": "as above"}, {"step": "Mo(cyclo[C(CHCH3)CHCHCHCHCH])* → Mo* + cyclo[C(CHCH3)CHCHCHCHCH]*", "values": "as above"}, {"step": "cyclo[C(CHCH3)CHCHCHCHCH]* → cyclo[C(CHCH2)CHCHCHCHCH]* + H*", "times": "2", "values": "as above"}, {"step": "cyclo[C(CHCH2)CHCHCHCHCH]* → cyclo[C(CHCH)CHCHCHCHCH]* + H*", "times": "2", "rev-vdW-DF2": [-0.29, 0.62, 7.9, 8.8, 9.5], "r²SCAN+rVV10": [-0.33, 0.67, 7.3, 8.4, 9.1], "optB88-vdW": [-0.23, 0.65, 7.5, 8.5, 9.3], "RPBE": [-0.22, 0.66, 7.4, 8.5, 9.2], "bonds_at_the_saddle": "C–H 1.67 Å", "log10_prefactor": 14.3}, {"step": "cyclo[C(CHCH)CHCHCHCHCH]* → cyclo[C(CCH)CHCHCHCHCH]* + H*", "times": "2", "rev-vdW-DF2": [-0.64, 0.48, 9.3, 10.0, 10.5], "r²SCAN+rVV10": [-0.74, 0.46, 9.4, 10.1, 10.6], "optB88-vdW": [-0.57, 0.56, 8.5, 9.3, 9.9], "RPBE": [-0.62, 0.51, 8.9, 9.7, 10.2], "bonds_at_the_saddle": "C–H 1.48 Å", "log10_prefactor": 14.2}, {"step": "cyclo[C(CCH)CHCHCHCHCH]* → cyclo[C(CCH)CCHCHCHCH]* + H*", "times": "2", "rev-vdW-DF2": [0.17, 1.01, 3.8, 5.4, 6.6], "r²SCAN+rVV10": [0.15, 1.07, 3.1, 4.9, 6.1], "optB88-vdW": [0.18, 1.07, 3.1, 4.9, 6.1], "RPBE": [0.2, 1.06, 3.2, 4.9, 6.2], "bonds_at_the_saddle": "C–H 1.57 Å", "log10_prefactor": 14.3}, {"step": "cyclo[C(CCH)CCHCHCHCH]* → cyclo[C(C)CCHCHCHCH]* + CH*", "times": "2", "rev-vdW-DF2": [-0.04, 1.12, 1.8, 3.8, 5.2], "r²SCAN+rVV10": [-0.11, 1.16, 1.3, 3.4, 4.8], "optB88-vdW": [-0.08, 1.12, 1.8, 3.8, 5.2], "RPBE": [-0.06, 1.15, 1.5, 3.5, 5.0], "bonds_at_the_saddle": "C–C 2.04 Å", "log10_prefactor": 13.6}, {"step": "cyclo[C(C)CCHCHCHCH]* → CCHCHCHCHCC*", "times": "2", "rev-vdW-DF2": [-0.69, 0.92, 3.9, 5.6, 6.7], "r²SCAN+rVV10": [-0.86, 0.89, 4.2, 5.8, 6.9], "optB88-vdW": [-0.68, 0.97, 3.3, 5.1, 6.3], "RPBE": [-0.73, 0.92, 3.9, 5.5, 6.7], "bonds_at_the_saddle": "C–C 1.89 Å", "log10_prefactor": 13.6}, {"step": "CCHCHCHCHCC* → CCHCHCCHCC* + H*", "times": "2", "rev-vdW-DF2": [-0.28, 0.6, 8.3, 9.2, 9.9], "r²SCAN+rVV10": [-0.36, 0.61, 8.2, 9.1, 9.8], "optB88-vdW": [-0.27, 0.66, 7.6, 8.6, 9.4], "RPBE": [-0.26, 0.65, 7.7, 8.8, 9.5], "bonds_at_the_saddle": "C–H 1.61 Å", "log10_prefactor": 14.4}, {"step": "CCHCHCCHCC* → CHCCHCC* + CHC*", "times": "2", "rev-vdW-DF2": [-0.62, 0.95, 4.0, 5.6, 6.7], "r²SCAN+rVV10": [-0.67, 0.96, 3.9, 5.5, 6.6], "optB88-vdW": [-0.53, 1.09, 2.5, 4.4, 5.7], "RPBE": [-0.6, 1.09, 2.5, 4.3, 5.6], "bonds_at_the_saddle": "C–C 1.80 Å", "log10_prefactor": 13.9}, {"step": "CHCCHCC* → CHCCH* + C2*", "times": "2", "rev-vdW-DF2": [-0.47, 0.92, 3.7, 5.3, 6.5], "r²SCAN+rVV10": [-0.61, 0.87, 4.2, 5.7, 6.8], "optB88-vdW": [-0.46, 0.97, 3.2, 4.9, 6.1], "RPBE": [-0.43, 1.02, 2.7, 4.5, 5.7], "bonds_at_the_saddle": "C–C 2.06 Å", "log10_prefactor": 13.4}, {"step": "CHCCH* → CHC* + CH*", "times": "2", "rev-vdW-DF2": [-0.78, 0.51, 7.9, 8.9, 9.5], "r²SCAN+rVV10": [-0.92, 0.51, 8.0, 8.9, 9.6], "optB88-vdW": [-0.83, 0.51, 8.0, 9.0, 9.6], "RPBE": [-0.83, 0.5, 8.1, 9.0, 9.6], "bonds_at_the_saddle": "C–C 1.96 Å", "log10_prefactor": 13.4}, {"step": "CHC* → C2* + H*", "times": "4", "rev-vdW-DF2": [-0.15, 1.0, 3.8, 5.5, 6.6], "r²SCAN+rVV10": [-0.21, 1.02, 3.6, 5.3, 6.5], "optB88-vdW": [-0.14, 1.05, 3.3, 5.1, 6.3], "RPBE": [-0.1, 1.05, 3.3, 5.0, 6.3], "bonds_at_the_saddle": "C–H 1.39 Å", "log10_prefactor": 14.3}, {"step": "CH* → C* + H*", "times": "4", "rev-vdW-DF2": [-0.01, 1.11, 2.3, 4.2, 5.5], "r²SCAN+rVV10": [-0.03, 1.18, 1.5, 3.5, 4.9], "optB88-vdW": [0.04, 1.17, 1.6, 3.6, 5.0], "RPBE": [0.16, 1.24, 0.9, 3.0, 4.5], "bonds_at_the_saddle": "C–H 1.53 Å", "log10_prefactor": 13.9}, {"step": "2 C* → C2*", "times": "2", "rev-vdW-DF2": [-0.13, 1.65, -4.3, -1.3, 0.9], "r²SCAN+rVV10": [-0.1, 1.72, -5.0, -1.9, 0.4], "optB88-vdW": [-0.21, 1.57, -3.5, -0.6, 1.4], "RPBE": [-0.35, 1.39, -1.5, 1.1, 2.8], "bonds_at_the_saddle": "C–C 2.06 Å", "log10_prefactor": 13.2}, {"step": "2 H* → H2*, with no saddle by assumption", "times": "10", "values": "as above"}, {"step": "H2* → H2(g)", "times": "10", "values": "as above"}, {"step": "Mo* → Mo(s)", "values": "as above"}]}, "by_thermodynamics": {"about": "Each reactant's most favourable overall reaction by itself or with the film, whatever its rate, among the calculated solids and this network's gases, by rev-vdW-DF2's free energy at 300 °C.", "Mo(PhEt)2": {"reaction": "31 Mo(s) + Mo(PhEt)2(g) → 16 Mo2C(s) + 10 H2(g)", "electronic energy, and free energy at 200, 300 and 400 °C with each gas at 1 bar, in eV": {"rev-vdW-DF2": [-8.81, -16.41, -17.45, -18.54], "r²SCAN+rVV10": [-7.02, -14.62, -15.66, -16.75], "optB88-vdW": [-8.04, -15.63, -16.67, -17.76], "RPBE": [-4.61, -12.21, -13.25, -14.34]}, "agreement": "The functionals agree on the sign at 300 °C, where they differ by up to 4.20 eV, or 27% of its mean size."}, "HI": {"reaction": "1/2 Mo(s) + HI(g) → 1/2 MoI2(s) + 1/2 H2(g)", "electronic energy, and free energy at 200, 300 and 400 °C with each gas at 1 bar, in eV": {"rev-vdW-DF2": [-0.92, -0.44, -0.35, -0.26], "r²SCAN+rVV10": [-1.01, -0.53, -0.44, -0.35], "optB88-vdW": [-1.03, -0.55, -0.46, -0.37], "RPBE": [-0.55, -0.06, 0.03, 0.12]}, "agreement": "The functionals disagree on the sign at 300 °C, where they differ by up to 0.49 eV, or 153% of its mean size."}, "H2": "none"}, "decomposition_in_the_gas": {"method": "Single points in Gaussian bases in our DFT code, on PBE0-D3(BJ) structures, for the single steps that a search with the learned potential OrbMol-v2 found likeliest. Saddles have transition-state theory's rates, and bonds that break without one a ceiling, from rejoining at every collision. The rates are for 10 Pa of the vapour in 100 Pa of N2, and are forward ones alone, so less is lost where the products rejoin. Surfaces, chains and routes of several steps aren't counted, and can be far faster. Against 5 measured rates of silanes' and aluminium alkyls' eliminations at high pressure, the rates were off by a mean factor of 18.1 in ωB97M-V, 19.8 in PBE0-D3(BJ) and 86.0 in r²SCAN-D4. As free-energy barriers, in ωB97M-V, 8 differences between them of over 0.2 eV (0.68 on average) were 29% off, and 100% had the right sign. So ωB97M-V missed our pass mark (tenfold, with differences under 50% off and 85% right in sign). No transition metal's rate was checked, nor the slowing at low pressure. These rates aren't in the simulation.", "Mo(PhEt)2": {"fastest_at_400_°C": "Mo(PhEt)2 → Mo(cyclo[C(CH2)CHCHCHCHCH])(PhEt) + CH3", "log10 of a ceiling on the calculated channels' forward rate per second at 200, 300 and 400 °C": {"ωB97M-V": [-14.9, -8.8, -4.5], "PBE0-D3(BJ)": [-14.3, -8.4, -4.2], "r²SCAN-D4": [-11.4, -6.0, -2.1], "ωB97M(2)": [-17.5, -11.0, -6.4]}}, "HI": {"fastest_at_400_°C": "HI → H + I", "log10 of a ceiling on the calculated channels' forward rate per second at 200, 300 and 400 °C": {"ωB97M-V": [-24.1, -18.8, -15.0], "PBE0-D3(BJ)": [-24.3, -18.9, -15.1], "r²SCAN-D4": [-24.6, -19.2, -15.3], "ωB97M(2)": [-24.9, -19.4, -15.6], "CCSD(T)": [-25.1, -19.6, -15.7]}}, "H2": {"fastest_at_400_°C": "H2 → 2 H", "log10 of a ceiling on the calculated channels' forward rate per second at 200, 300 and 400 °C": {"ωB97M-V": [-39.8, -31.6, -25.8], "PBE0-D3(BJ)": [-38.0, -30.1, -24.5], "r²SCAN-D4": [-39.4, -31.3, -25.6], "ωB97M(2)": [-39.8, -31.6, -25.8], "CCSD(T)": [-40.2, -31.9, -26.1]}}}}, "simulated_growth": {"about": "Simulated every 25 °C. Growth is the metal's atoms a nm² in the last cycle, and counts from 0.15. It's unlimited, as in chemical vapour deposition, if it's over 30 or if a dose of the precursor by itself still deposits over a quarter as much after 200 to 1,900 s of it, on the shared steps, which lack any traps or routes that this cycle's add. That deposit may then still be changing, by tenfold or more. What one reactant deposits otherwise is named at about that share, and etching is a net loss of the metal. Such rates assume an endless supply of gas. Self-limited growth needn't be saturated, since the cycle may clear the residues that stop a reactant by itself. A window is where growth is self-limited, the metal's share of the deposit is within 9 at.% of the film's, the precursor doesn't go on depositing with its residues, and no foreign solid is named. One is named only if it's favoured at the end of every dose (in unlimited growth, of the precursor's), among the elements and the incomplete set of compounds, nearly all binary, that were calculated. The face also has to hold over one atom a nm² of each of its foreign elements, even if only in whole ligands, so a solid may be favoured within a window too. Of several, the one that gains most for each of its atoms is named, though another may be more stable. All four functionals put every checked deposition from a halide, a carbonyl or RuO4 too far uphill, by about half of its enthalpy's mean size, so a lack of growth, or etching, may be false even where they agree.", "doubt": "The precursor's carbon has no sink in the model's main runs, so any that stays shuts the face, and limits the growth by assumption. A lack of deposition by the precursor alone, or a window's upper end, is therefore no sign that it's stable. In the other limit, if its carbon can also become graphite with no barrier, which may be too easy, the precursor alone first goes on depositing at 200 °C in rev-vdW-DF2. Only bare C atoms and chains become graphite, so any other fragments can jam the face, and delay that by over 100 K.", "rev-vdW-DF2": {"outcomes": {"50 to 600 °C": "no growth of Mo, with solid MoC favoured", "625 °C": "self-limited growth, with solid MoC favoured", "650 °C": "self-limited growth, with solid MoC favoured; the precursor by itself deposits more if its residues can form MoC"}, "°C": [100, 150, 200, 250, 300, 350, 400], "Mo in a cycle": [0, 0, 0, 0, 0, 0, 0.006], "Mo from the precursor alone, with no sink for its carbon": [0, 0, 0, 0, 0, 0, 0], "Mo from the precursor alone, if its residues can form solids, and its carbon graphite, with no barrier": [0, 0, 0.9, 5.1, 77, 740, 2900], "C left in broken ligands by its first dose": [19, 19, 19, 18, 14, 14, 14], "at_400_°C_where_the_cycles_give_no_growth": {"left_on_each_nm2": {"I*": 7.1, "C2*": 6.2, "C*": 1.4}, "most_limiting_step": "CH2CH* + H* → C2H4*, in the dose and purge of H2. Its barrier on the bare face is 0.91 eV. Made ten times faster both ways, it raises the growth a few cycles later from 0.006 to 0.037, the most of 26 tried that pile up no residue. Over the last 20 of 200 more cycles the mean growth is 0.037 with that haste, and 0.006 without."}}, "r²SCAN+rVV10": {"outcomes": {"50 to 650 °C": "no growth of Mo, with solid MoC favoured"}, "°C": [100, 150, 200, 250, 300, 350, 400], "Mo in a cycle": [0, 0, 0, 0, 0, 0.0094, 0.013], "Mo from the precursor alone, with no sink for its carbon": [0, 0, 0, 0, 0, 0, 0], "Mo from the precursor alone, if its residues can form solids, and its carbon graphite, with no barrier": [0, 0, 0.012, 1.3, 8.1, 100, 700], "C left in broken ligands by its first dose": [20, 20, 20, 20, 18, 14, 14], "at_400_°C_where_the_cycles_give_no_growth": {"left_on_each_nm2": {"I*": 7.1, "C2*": 6.6, "C*": 0.72}, "most_limiting_step": "CH2CH* + H* → C2H4*, in the dose and purge of H2. Its barrier on the bare face is 0.99 eV. Made ten times faster both ways, it raises the growth a few cycles later from 0.013 to 0.059, the most of 23 tried that pile up no residue. Over the last 20 of 200 more cycles the mean growth is 0.059 with that haste, and 0.013 without."}}, "optB88-vdW": {"outcomes": {"50 to 300 °C": "no growth of Mo, with solid MoC favoured", "325 to 550 °C": "no growth of Mo, with solid C favoured", "575 to 600 °C": "no growth of Mo, with solid MoC favoured", "625 to 650 °C": "self-limited growth, with solid MoC favoured; the precursor by itself deposits more if its residues can form MoC"}, "°C": [100, 150, 200, 250, 300, 350, 400], "Mo in a cycle": [0, 0, 0, 0, 0, 0.008, 0.018], "Mo from the precursor alone, with no sink for its carbon": [0, 0, 0, 0, 0, 0, 0], "Mo from the precursor alone, if its residues can form solids, and its carbon graphite, with no barrier": [0, 0, 1.1, 6.1, 95, 870, 2900], "C left in broken ligands by its first dose": [19, 19, 19, 16, 14, 14, 14], "at_400_°C_where_the_cycles_give_no_growth": {"left_on_each_nm2": {"I*": 7.1, "C2*": 5.8, "C*": 1.7}, "most_limiting_step": "CH2CH* + H* → C2H4*, in the dose and purge of H2. Its barrier on the bare face is 0.92 eV. Made ten times faster both ways, it raises the growth a few cycles later from 0.018 to 0.038, the most of 24 tried that pile up no residue. Over the last 20 of 200 more cycles the mean growth is 0.038 with that haste, and 0.018 without."}}, "RPBE": {"outcomes": {"50 to 600 °C": "no growth of Mo", "625 to 650 °C": "no growth of Mo, with solid Mo2C favoured"}, "°C": [100, 150, 200, 250, 300, 350, 400], "Mo in a cycle": [0, 0, 0, 0, 0, 0, 0], "Mo from the precursor alone, with no sink for its carbon": [0, 0, 0, 0, 0, 0, 0], "Mo from the precursor alone, if its residues can form solids, and its carbon graphite, with no barrier": [0, 0, 0, 0, 0, 0, 0], "C left in broken ligands by its first dose": [0, 0, 0, 0, 0, 0, 0], "at_400_°C_where_the_cycles_give_no_growth": {"left_on_each_nm2": {"I*": 5.3, "C*": 0.074, "C2*": 0.054}, "most_limiting_step": "Mo(PhEt)2* → Mo(cyclo[C(CHCH3)CHCHCHCHCH])(PhEt)* + H*, in the dose and purge of Mo(PhEt)2. Its barrier on the bare face is 0.46 eV. Made ten times faster both ways, it raises the growth a few cycles later from 6.4e-05 to 0.0017, the most of 25 tried that pile up no residue. Over the last 20 of 200 more cycles the mean growth is 0.00083 with that haste, and 3.9e-05 without."}}, "rev-vdW-DF2, if every adsorbate crowds every other": {"50 to 100 °C": "no growth of Mo, with solid MoC favoured", "125 to 150 °C": "no growth of Mo", "175 to 400 °C": "no growth of Mo, with solid MoC favoured", "425 °C": "no growth of Mo, with solid C favoured", "450 to 575 °C": "no growth of Mo, with solid MoC favoured", "600 °C": "no growth of Mo, with solid MoC favoured; the precursor by itself deposits more if its residues can form MoC", "625 to 650 °C": "self-limited growth, with solid MoC favoured; the precursor by itself deposits more if its residues can form MoC"}, "rev-vdW-DF2, if a metal atom can join or leave the film with one halogen, as at a kink": {"50 to 600 °C": "no growth of Mo, with solid MoC favoured", "625 °C": "self-limited growth, with solid MoC favoured", "650 °C": "self-limited growth, with solid MoC favoured; the precursor by itself deposits more if its residues can form MoC"}}, "one_simulated_cycle": {"about": "Cycle 6 of rev-vdW-DF2's simulation at 625 °C, on each nm². Only the largest amounts are given.", "doses": [{"dose": "Mo(PhEt)2", "gases_given_off_less_taken_up": {"H2(g)": 0.4, "cyclo[C(CHCH2)CHCHCHCHCH](g)": 0.23, "Mo(PhEt)2(g)": -0.16, "PhEt(g)": 0.046}, "left_after_its_purge": {"C2*": 5.7, "I*": 4.0, "C*": 2.2}}, {"dose": "HI", "gases_given_off_less_taken_up": {"HI(g)": -1600, "H2(g)": 790, "I2(g)": 630, "I(g)": 320}, "left_after_its_purge": {"I*": 6.5, "C2*": 5.7, "C*": 2.2}}, {"dose": "H2", "gases_given_off_less_taken_up": {"HI(g)": 2.4, "H2(g)": -1.3, "C2H2(g)": 0.12, "I(g)": 0.077, "C2H4(g)": 0.011, "CH3(g)": 0.0052}, "left_after_its_purge": {"C2*": 5.5, "I*": 4.0, "C*": 2.3}}]}, "simulated_window_up_to_400_°C": {"rev-vdW-DF2": "none", "r²SCAN+rVV10": "none", "optB88-vdW": "none", "RPBE": "none", "agreement": "No functional has one.", "rev-vdW-DF2, if every adsorbate crowds every other": "none", "rev-vdW-DF2, if a metal atom can join or leave the film with one halogen, as at a kink": "none"}}